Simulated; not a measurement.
{"formula": "MnRh2Cu", "space_group": "P4/mmm", "property": "magnetic moments under pressure", "method": {"name": "r²SCAN, from cells of slightly less and more volume with the shape and atoms relaxed, at 0 K", "program": "dft", "known_error": "In our tests of r²SCAN on three strongly magnetic metals, the net moment's fall with pressure was within 12% of the measured one in two of them, but three times too small in YFe₂, and in 29 crystals whose d ln m/d ln V was 1 or more, another meta-GGA found no magnetic order in half, and typically differed by a factor of two in the rest."}, "notes": ["The remaining notes are on the crystal's structure and ground state.", "r²SCAN can give a metal moments that are too large, or that the real one lacks, and can choose the wrong order."], "values": {"log_moment_slope_with_log_volume": 0.83, "hydrostatic_bulk_modulus_GPa": 189}, "structure": {"cell": {"a": 3.849, "c": 3.553}, "sites": [["Mn", "1a", 0, 0, 0], ["Rh", "2e", 0, 0.5, 0.5], ["Cu", "1c", 0.5, 0.5, 0]], "relaxed_in": "r²SCAN", "starting_structure": "a calculated one from the Alexandria database"}, "ground_state": {"method": "r²SCAN", "program": "dft", "energy_above_hull_meV_per_atom": 70, "magnetic_order": "ferromagnetic"}, "notes_on_the_results": {"notes": ["With 2% less and more volume (steps of 0.02 in ln V), and the shape and atoms relaxed, in the same magnetic order, the pressure changes by +3.98 and −3.57 GPa, which is a bulk modulus of 189 GPa. Each 1% of volume changes a by 0.32% and c by 0.35%.", "The integral of the spin density's size, which is 1.17 μB per atom, changes by −1.58% when squeezed and by +1.73% when stretched, so d ln m/d ln V is 0.83. The net moment changes by −0.086 and +0.105 μB per formula unit.", "The remaining notes are on the crystal's structure and ground state.", "Another structure of this formula, one built by analogy with a form of VRh₂Cu, in space group Fm-3m, lies 7 meV per atom below the crystal."]}, "run_times": {"this_property": ["r²SCAN relaxation in a fixed cell, 7 runs (4 atoms, 3,744 k-points, spin-polarised, 1 step): 10 to 22 s each on 16 vCPUs (Intel Xeon), summing to 99 s."]}}